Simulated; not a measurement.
{"formula": "Cu2HfIn", "space_group": "Fm-3m", "property": "pair of antisites", "of": {"defect": "Cu and In on each other's sites", "charge": 0}, "method": {"name": "r²SCAN supercell, relaxed in a fixed cell", "program": "dft", "known_error": "It wasn't checked against measurement; in our tests larger cells changed it by up to 0.52 eV, and may change it by more where the two atoms aren't neighbours or leave their sites."}, "notes": ["Two nearby atoms of unlike elements, from among Cu, Hf and In, were exchanged in a supercell of 64 atoms that repeats every 11.0 Å, and all atoms were relaxed in the fixed cell.", "The values leave out spin–orbit coupling."], "values": {"energy_to_exchange_two_nearby_atoms_eV": 1.55}, "structure": {"cell": {"a": 6.349}, "sites": [["Cu", "8c", 0.25, 0.25, 0.25], ["Hf", "4a", 0, 0, 0], ["In", "4b", 0.5, 0.5, 0.5]], "relaxed_in": "r²SCAN", "starting_structure": "a calculated one from the Materials Project"}, "ground_state": {"method": "r²SCAN", "program": "dft", "energy_above_hull_meV_per_atom": 0, "magnetic_order": "none"}, "notes_on_the_results": {"notes": ["The cheapest pair is Cu–In (2.75 Å), whose exchange takes 1.55 eV.", "The mean distance to the atoms that were nearest to each site goes from 2.75 to 2.88 Å with In on Cu's site (4 Hf, 3 In and 1 Cu, which end at 2.65 to 3.12 Å) and from 2.75 to 2.62 Å with Cu on In's site (1 In and 7 Cu, which end at 2.49 to 2.69 Å).", "A learned potential (PET-OMat) gave DFT its first guesses, and found no other low minimum by pushing the atoms around this pair, leaving aside any in which it goes back. Also relaxed: Hf–In (3.17 Å), 0.69 eV higher; Cu–Hf (2.75 Å), 0.99 eV higher. That comparison is only on the relaxation's coarser k-points."]}, "run_times": {"this_property": ["The learned potential PET-OMat, relaxations of a supercell with an antisite pair (64 atoms, 3 defect positions): 35 s on 16 vCPUs (AMD EPYC).", "r²SCAN relaxation in a fixed cell, 4 runs (64 atoms, 3×3×3 k-mesh): from 52 s (4 steps) to 2.0 min (6 steps) on 16 vCPUs (AMD EPYC), summing to 5.6 min.", "r²SCAN single point, 7 runs (64 atoms): from 85 s (3×3×3 k-mesh, spin-polarised) to 3.3 min (6×6×6 k-mesh) on 16 vCPUs (AMD EPYC), summing to 16 min.", "r²SCAN single point, 2 runs (4 atoms): 4 s (432 k-points) and 8 s (3,456 k-points) on 4 vCPUs (AMD EPYC).", "Together these used 5.8 vCPU-hours.", "Its runs, timed or not, include those on the perfect crystal."]}}